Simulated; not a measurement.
{"title": "Dissociative adsorption, on bare β-Si₃N₄(0001): GaMe₃ dissociates at its bond to Me", "sort": "dissociative adsorption", "process": "Steps of this sort occur in chemical vapour and atomic layer deposition. These molecules and this surface are one of many combinations that were calculated for comparison, and need not be a working process.", "equation": "GaMe₃ → GaMe₂* + Me*", "notation": "A star marks what is bound to the surface. Me is methyl.", "surface": "bare β-Si₃N₄(0001)", "molecules": ["GaMe₃, trimethylgallium (TMGa)"], "series": [{"series": "on several surfaces: GaMe₃ dissociates at its bond to Me", "what_changes": "the surface", "here": "bare β-Si₃N₄(0001)"}, {"series": "on bare β-Si₃N₄(0001): MMe₃ dissociates at its bond to Me", "what_changes": "the central atom M", "here": "Ga"}], "method": {"slab": "The slab was cut from the bulk crystal, with five atomic planes. Its lowest layers are held at the bulk's places, and their cut bonds are capped with H. Its top was annealed with the learned potential PET-MAD-S 1.6, and r²SCAN+rVV10 then chose among several forms. The cell has r²SCAN+rVV10's own lattice constants. This is the cleaved face, whose threefold Si and twofold N atoms have states in the gap. The crystal's own narrow channels run straight through the slab, to its held back. For this record DFT relaxed all but the 60 held atoms of the slab's 123 (Si₄₅N₆₀H₁₈), in a periodic cell of 13.16 by 13.16 Å at 120° (1.50 nm²) that is 25 Å high. Any DFT that went into making the slab beforehand, as for its lattice constants, was done in our DFT code, another plane-wave PAW code.", "dft": "Plane-wave PAW DFT in VASP 6.6.1, with a cutoff of 500 eV, the Γ point alone, Gaussian smearing of 0.01 eV and a dipole correction. Each gas is one molecule in a box, at the same cutoff. The PAW datasets are VASP's C_GW_new, Ga_d, H_GW, N_GW_new and Si, whose projectors are applied in real space on slabs. Structures were converged on r²SCAN+rVV10's own forces, to 0.03 eV/Å unless a doubt says otherwise, by our optimiser, in which a learned potential only chooses the next point. Each energy is then a single point from a fresh start, with its total moment held at a whole number. Where a closed shell on a slab had orbitals that polarise easily, or a narrow gap, a start with opposed moments was tried too, and a triplet if that won, if the gap was narrow or, in r²SCAN+rVV10, if one atom had filled and empty levels close together. A molecule with a small gap was tried at other total moments. Other methods began from r²SCAN+rVV10's moments, and on a slab kept an open shell's total. The lowest state is given, and that search can miss a lower one. The values in HSE06-D3(BJ), rev-vdW-DF2 and RPBE are such single points on r²SCAN+rVV10's structures, and not those methods' own minima or saddles. RPBE has no dispersion term, so can put a state that dispersion binds, as it does a large adsorbed molecule, far too high. Short launches in RPBE start each run, seed its spins, and print the charges of r²SCAN+rVV10's orbitals, which they then hold still. Their energies and forces, of which VASP can warn, aren't used.", "search": "Paths were searched with the potential PET-MAD (PET-MAD-S 1.6, learned from r²SCAN without spin), with D3(BJ) added. From 12 choices of reacting atoms it relaxed 213 poses with the bonds half made, tried to climb from 35 of them to saddles, and drove the bonds from 20 other starts, and found 12 paths, repeats included. The choices were of these sorts: with the molecule's Ga brought to an N atom bonded to two Si, and its C to a Si atom bonded to three N, across the bond between those; with the molecule's Ga brought to an N atom bonded to two Si, and its C to a Si atom bonded to three N; with the molecule's Ga brought to an N atom bonded to three Si, and its C to a Si atom bonded to three N, across the bond between those; with the molecule's Ga brought to an N atom bonded to three Si, and its C to a Si atom bonded to three N. A second learned potential made 91 further searches for saddles and relaxed 200 poses of the adsorbed gas. One of the lowest paths was then tried in DFT. A lower path, or another reaction altogether, may exist. Any barrier between the gas and the path's start wasn't searched for in DFT.", "zero_point_terms": "They are harmonic, from the vibrations of 18 atoms at and around the reacting bonds, with all the others held. Each is for r²SCAN+rVV10's own states, and needn't suit a method whose value is between others. DFT's are from central differences of 0.03 Å, which soften the turning of an X–H, so that a free H₂'s or HF's reads up to about 200i cm⁻¹. "}, "known_errors": ["This sort of step missed our check against measurements. Against 2 measured activation energies of water's and methanol's sticking on Si(001), with zero-point terms added, r²SCAN+rVV10 was off by 0.45 eV on average (123% of their mean size), and too low in each. On the same structures the error was 0.27 eV (74%) in HSE06-D3(BJ), 0.33 eV (92%) in rev-vdW-DF2, 0.15 eV (40%) in RPBE. An apparent activation energy of sticking is only a rough measure of the saddle's energy from the gas. No precursor was checked. These checks, and any counts of repeated searches, are from calculations in our DFT code, another code. On our DFT code's structures for 81 cases, VASP's barriers and energies differed from that code's by a mean 0.016 eV in r²SCAN+rVV10 (1.4% of their mean size), by 0.009 eV or less in HSE06-D3(BJ) and RPBE (under 1%), and by 0.031 eV in rev-vdW-DF2 (3%). In the 38 quickest of 64 cases that were repeated whole, r²SCAN+rVV10's values differed by a median 0.013 eV (1%). But three of those searches ended with another path or site, and had values up to fourfold, or 1.5 eV, apart.", "In 97 random steps of this kind, searched with one potential, a second search with twice the tries found a path more than 0.1 eV lower, or one with no barrier, in 16, where barriers averaged 0.9 eV. Three slower ones hadn't ended, and neither search can find a mechanism that wasn't among its routes.", "In our DFT code, a finer k-mesh moved barriers and reaction energies by under 0.01 eV on average (under 1%), and by 0.17 eV at most.", "Energies are electronic ones, extrapolated to no smearing, with no zero-point, thermal or entropy terms and no spin–orbit coupling. They hold for this slab and coverage, and the slab's size wasn't varied for this case."], "doubts": ["Some of these results are doubtful; see the notes after them."], "reacting_bonds": {"site_and_mechanism": "with the molecule's Ga brought to an N atom bonded to two Si, and its C to a Si atom bonded to three N, across the bond between those", "bonds_to_form": ["Ga124–N101", "C125–Si89"], "bonds_to_break": ["Ga124–C125"], "bonds_free_to_break_or_stay": ["N101–Si89"]}, "outcome": "No barrier was found along this path. DFT followed it downhill to the reacted state. It starts 0.41 eV below the reactants apart, with the gas's nearest atom 2.6 Å from one of the surface's.", "values": [{"quantity": "barrier from the path's start to its end", "definition": "No saddle was found, in r²SCAN+rVV10. The other methods didn't test that.", "eV": {"r²SCAN+rVV10": 0.0}}, {"quantity": "reaction energy", "definition": "The energy of the path's end less that of the reactants apart. It's negative where the step releases energy. The product is the minimum in which this path ends, and may not be the lowest.", "eV": {"r²SCAN+rVV10": -4.04, "HSE06-D3(BJ)": -4.22, "rev-vdW-DF2": -3.72, "RPBE": -2.4}, "agreement": "The slab's 3 methods with dispersion agree on the sign, and span 0.50 eV, or 12% of r²SCAN+rVV10's value. RPBE, without dispersion, has the same sign as r²SCAN+rVV10.", "zero_point_term_to_add_eV": {"r²SCAN+rVV10": 0.1}}], "notes": ["A separate search over sites and conformers found no product of this equation alone that lies more than 0.05 eV below this path's.", "HSE06-D3(BJ)'s exact exchange is on VASP's coarser grid (PRECFOCK = Fast). "], "states": {"about": "All of these are r²SCAN+rVV10's, unless a key names another method. An atom's number is its place in the cell, and a bonded neighbour is any atom within about 1.3 times the sum of the covalent radii, which at a saddle can be a mere contact. Energies count from the surface before the step, with any arriving gas far away. A slab's gap and edges are those of the whole thin slab at its k-points, surface states and underside included, so they aren't the material's own. Where a molecule has no bound empty level, its LUMO is a state of its box. The dipole is the whole cell's, and is positive where its positive end is on top. Bader's charges are from VASP's smooth valence density, in basins that critic2 found, and in tests lay up to 0.23 e from those of our DFT code (about 6% of Si's, and 10% of H's). ", "in_order": [{"state": "the surface before the step", "is": "a minimum", "lengths_Å": {"N101–Si89": 1.6}, "bonded_neighbours_Å": {"Si89": "N101 1.60, N83 1.70, N95 1.74", "N101": "Si89 1.60, Si65 1.68"}, "bader_charges_e": {"Si89": 2.91, "N101": -2.15}, "gap_eV": {"r²SCAN+rVV10": 2.87, "HSE06-D3(BJ)": 3.77}, "band_edges_from_the_vacuum_eV": {"r²SCAN+rVV10": {"highest_filled": -6.21, "lowest_empty": -3.33}, "HSE06-D3(BJ)": {"highest_filled": -6.76, "lowest_empty": -2.99}}, "dipole_e_Å": -1.16}, {"state": "the arriving gas", "is": "a molecule of GaC₃H₉", "lengths_Å": {"Ga124–C125": 1.96}, "bonded_neighbours_Å": {"Ga124": "C125 1.96, C133 1.96, C129 1.96", "C125": "H128 1.09, H126 1.09, H127 1.10, Ga124 1.96"}, "bader_charges_e": {"Ga124": 1.25, "C125": -0.35}, "homo_lumo_gap_eV": {"r²SCAN+rVV10": 5.4, "HSE06-D3(BJ)": 6.14}}, {"state": "the path's start", "is": "no minimum, but the point from which DFT's free relaxation began, as the potential's search placed it", "energy_eV": -0.41, "lengths_Å": {"Ga124–N101": 3.6, "C125–Si89": 3.64, "Ga124–C125": 1.97, "N101–Si89": 1.6}}, {"state": "the path's end", "is": "a minimum", "energy_eV": -4.04, "lengths_Å": {"Ga124–N101": 1.91, "C125–Si89": 1.85, "Ga124–C125": 3.35, "N101–Si89": 1.7}, "bonded_neighbours_Å": {"Si89": "N101 1.70, N83 1.75, N95 1.82, C125 1.85", "N101": "Si65 1.69, Si89 1.70, Ga124 1.91", "Ga124": "N101 1.91, C129 1.95, C133 1.95", "C125": "H127 1.09, H126 1.09, H128 1.10, Si89 1.85"}, "bader_charges_e": {"Si89": 3.0, "N101": -2.13, "Ga124": 1.38, "C125": -0.76, "sum over the atoms from the gas": -0.03}, "gap_eV": {"r²SCAN+rVV10": 2.78, "HSE06-D3(BJ)": 3.69}, "dipole_e_Å": -0.65}]}, "structures": {"about": "Positions in Å of the reacting groups and the atoms that hold them, with the vacuum along +z. The slab is periodic in its plane, so two bonded atoms may be printed a cell apart. The minima and saddles are r²SCAN+rVV10's.", "the path's start": "Si65 5.09 9.18 11.65; N83 4.32 12.42 11.55; Si89 3.88 11.38 12.82; N95 2.20 11.40 13.26; N101 4.66 10.00 13.06; Ga124 4.89 10.85 16.55; C125 4.61 12.75 16.12; H126 5.31 13.16 15.39; H127 4.80 13.28 17.06; H128 3.59 13.00 15.82; C129 3.34 9.72 16.94; H130 3.25 9.59 18.02; H131 3.44 8.71 16.51; H132 2.40 10.16 16.58; C133 6.71 10.21 16.95; H134 6.88 10.39 18.02; H135 6.82 9.14 16.79; H136 7.49 10.75 16.40", "the path's end": "Si65 5.07 9.18 11.59; N83 4.38 12.40 11.60; Si89 3.98 11.59 13.09; N95 2.18 11.40 13.22; N101 4.61 10.01 13.00; Ga124 4.60 9.03 14.63; C125 4.45 12.37 14.70; H126 4.16 13.42 14.74; H127 5.53 12.31 14.88; H128 3.91 11.85 15.50; C129 2.86 8.83 15.48; H130 2.93 8.29 16.43; H131 2.20 8.25 14.82; H132 2.41 9.81 15.68; C133 6.37 8.67 15.38; H134 6.37 8.88 16.45; H135 6.65 7.62 15.23; H136 7.15 9.33 14.96"}, "notes_on_the_results": {"doubts": ["Off the path, the search met a minimum at -3.13 eV in r²SCAN+rVV10, in which bonds have already changed (Si88–C129 and N98–Ga124 formed, and Ga124–C129 parted). So there may be an easier way, and no value counts from it."]}, "run_times": ["search for the step's paths with the learned potential PET-MAD and D3(BJ) (136 atoms): 5,985 s on 16 vCPUs (AMD EPYC).", "first guesses at the step's saddles with the learned potential PET-MAD and D3(BJ) (136 atoms): 751 s on 16 vCPUs (AMD EPYC).", "searches for saddles and their ends with a learned potential, and not DFT, 2 runs (136 atoms): 16 to 120 s each on one shared H100.", "relaxations with a learned potential, and not DFT, 2 runs (136 atoms): 43 to 51 s each on one shared H100.", "checks of the proposed structures with the learned potential PET-MAD and D3(BJ), 2 runs (136 atoms): 29 to 154 s each on 8 vCPUs (AMD EPYC).", "r²SCAN+rVV10 relaxation in VASP, with the learned potential PET-MAD choosing the steps, 5 runs (123 to 136 atoms): 289 to 939 s each on 32 vCPUs (AMD EPYC, Intel Xeon).", "r²SCAN+rVV10 single point in VASP, after a rough start in RPBE, 7 runs (123 to 136 atoms): 370 to 907 s each on 32 vCPUs (AMD EPYC, Intel Xeon).", "r²SCAN+rVV10 relaxation of a molecule in VASP, with the learned potential PET-MAD choosing the steps (13 atoms): 440 s on 8 vCPUs (AMD EPYC).", "r²SCAN+rVV10 single point of a molecule in VASP, after a rough start in RPBE (13 atoms): 241 s on 8 vCPUs (AMD EPYC).", "r²SCAN+rVV10 search for saddles and their ends in VASP, with the learned potential PET-MAD choosing the steps (136 atoms): 2,610 s on 32 vCPUs (AMD EPYC).", "search for the lowest product with the learned potential PET-MAD and D3(BJ) (136 atoms): 602 s on 16 vCPUs (AMD EPYC).", "rev-vdW-DF2 single point of a molecule in VASP, after a rough start in RPBE (13 atoms): 92 s on 8 vCPUs (AMD EPYC).", "RPBE single point of a molecule in VASP, after a rough start in RPBE (13 atoms): 66 s on 8 vCPUs (Intel Xeon).", "HSE06-D3(BJ) single point of a molecule in VASP, after a rough start in RPBE (13 atoms): 95 s on 8 vCPUs (Intel Xeon).", "rev-vdW-DF2 single point in VASP, after a rough start in RPBE, 3 runs (123 to 136 atoms): 254 to 569 s each on 16 vCPUs (AMD EPYC, Intel Xeon).", "RPBE single point in VASP, after a rough start in RPBE, 3 runs (123 to 136 atoms): 226 to 467 s each on 16 vCPUs (AMD EPYC, Intel Xeon).", "HSE06-D3(BJ) single point in VASP, after a rough start in RPBE, 3 runs (123 to 136 atoms): 582 to 782 s each on 32 vCPUs (AMD EPYC).", "r²SCAN+rVV10 force constants by finite differences in VASP, 3 runs (123 to 136 atoms): 4,245 to 10,849 s each on 32 vCPUs (AMD EPYC, Intel Xeon).", "r²SCAN+rVV10 force constants by finite differences in VASP (13 atoms): 6,270 s on 8 vCPUs (Intel Xeon)."]}